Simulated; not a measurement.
{"property": "capture of carriers at a defect's level", "host": "α-quartz SiO₂", "formula": "SiO2", "space_group": "P3_221", "defect": "F on a site of O next to P on a site of Si", "symbol": "F_O–P_Si", "level": "(+2/+1)", "method": "Every value is calculated by DFT, and not measured, in our plane-wave PAW DFT code. Each is under its method's name: the screened hybrid HSE06; DD-r²SCAN, which is r²SCAN with a share of 1/ε∞ = 0.417 of unscreened exact exchange; the middle-range hybrid HISS; or plain r²SCAN, whose gap is too narrow. The cell has 144 sites, on r²SCAN's lattice, with one mean-value k-point and smooth cutoffs centred on 510 eV (HSE06 and HISS) and 570 eV (DD-r²SCAN and r²SCAN). Each charge's start came from a search of many sites, shapes and spins in r²SCAN and HSE06, on an earlier build. HSE06 relaxed those starts. To find two states that a downhill path joins, one charge's structure is then given the other charge and relaxed. Each method relaxed both states at those spins, and followed each along the line through the minima, with closed shells kept unpolarised. Lower electronic states were searched for at both minima's structures, and not at the other points. The points take a looser SCF tolerance than the default, which moved a test's energy by under 0.2 meV. Where the carrier leaves its orbital on the defect, the difference of the two curves is extended as a straight line. Levels have Kumagai and Oba's correction (Phys. Rev. B 89, 195205), and count from that method's own band edges. The ions beyond the cell are added, as a second vibration that a point charge displaces, to the relaxation energies, Huang–Rhys factors, light, barriers and cross-sections. Cross-sections follow Alkauskas, Yan and Van de Walle (Phys. Rev. B 90, 075202), on each method's anharmonic curves. All take HSE06's electron–phonon coupling with the bands within 26 meV of the edge, uncorrected for the cell's charge, and a point charge's Sommerfeld factor at HSE06's harmonic mean mass. That analysis is by our own code. There is no spin–orbit coupling, dispersion term, vibrational entropy or narrowing of the gap by vibrations.", "lab_check": {"result": "This kind missed most of the marks that were set before it was compared with measurements. Only its levels passed. The figures are HSE06's, mostly for Si, Ge and GaN, and no gate oxide or silicon nitride was checked.", "levels": "Passed in HSE06 and DD-r²SCAN, and missed in the other two. 55 of 57 were found, and missed by 0.13 eV on average (10% of the gap), and by up to 0.67. DD-r²SCAN's missed by 0.13, HISS's by 0.18 and r²SCAN's by 0.28. Differences within a host missed by 0.14 eV, which is 90% of their mean size, though those over 0.2 eV had the right sign in 93% of pairs. The only three in oxides (Ga₂O₃ and ZnO) were all about 0.4 eV too shallow (34 to 71% of their depth). HSE06's gaps of GaN and AlN are 8% too narrow, and the other hybrids' 5 to 16% too wide. Oxides' gaps may be further off.", "relaxation_energies": "Missed. 20 were too large by 0.17 eV on average (53% of the measured mean), as an offset and not a factor, and the other hybrids' were larger still. In GaN about 0.07 eV of that comes from how the measured ones are defined. Changes within a host were good to 28%, and those over 0.1 eV had the right sign in 96% of pairs. Ten phonon energies were 37% too low, largely as they leave out the ions beyond the cell.", "light": "Missed. All 16 energies were too low, by 0.45 eV on average (17%; DD-r²SCAN's missed by 12% and HISS's by 11%) and by up to 1.3 in ZnO, though changes over 0.2 eV within a host all had the right sign. Ten widths in GaN were within 11% on average, but their order was unreliable.", "cross_sections": "Missed badly. 30 of 44 got a value. The 16 that release under three times their relaxation energy were off by a median factor of 10, and by up to 10⁵. The other 14 were off by a median factor of about 6,000, and by up to 10¹⁰ or more, nearly all too low, as were all 7 at attractive centres.", "barriers": "Missed. The cross-sections' own had a value for only 11, which missed by 0.02 eV on average, or as much as their size. Of the 16 classical barriers on the curves, 8 were under 0.1 eV, and the rest were 0.12 to 2.3 eV. So a high barrier or a small cross-section here doesn't show that the real capture is slow."}, "known_error": "A random sample, of 69 levels of 25 defects, was repeated in HSE06 in a cell about twice as large, at one k-point. In gaps over 2 eV the levels moved by 0.3% of the gap on average, the relaxation energies by 1.5% of their mean and the barriers by 5% of theirs. In narrower gaps those were 1.3%, 7% and 27%, the last mostly in a few cases. Cross-sections typically moved under twofold, but at worst by over 10⁵ (in Ge). By the later, fuller set of those repeats, about one in nine distances between the minima, and one in seven Huang–Rhys factors, moved by 10% or more. Searching 26 crossings in all coordinates changed their barriers by about 20% of their mean, and lowered 5 by over 0.1 eV. In a small cell, VASP's HSE06 repeated 172 sums of the two relaxation energies to 0.3% of their mean in the wider gaps, and to 0.5% in the narrower. In one more it ended in another electronic state, and was 55% higher. A barrier that rests on an extended curve is rough. Searching 61 defects again, with three times the random moves, found a lower state at 7 of their 183 stable charges (4%).", "definitions": "Q is the mass-weighted distance along the straight line from the higher charge's minimum (x = 0) to the lower's (x = 1). A charge's relaxation energy is its energy at the other's structure above its own minimum. Its phonon energy is from the cell's curvature along Q about that minimum, and its Huang–Rhys factor counts the phonons in its relaxation. A barrier on the curves is the least classical energy at which the two states meet, with the carrier at its band's edge. Tunnelling or a crossing off the line can make a real activation energy far lower, and a repulsive centre's field adds to it. Marcus's is (released − λ)²/4λ, for the mean relaxation energy λ, where the two are within twofold. A capture is inverted if it releases more than the final charge's relaxation energy. Light's energies are vertical ones, between the level and that band's edge. They're given where they lie in the gap and both charges keep the carrier on the defect, and don't show that it glows. A width is at half height, for a Gaussian. It takes one vibration along the line for all those in the cell, and so is narrower than they would give wherever soft and stiff ones both take part. A cross-section is for direct capture by many phonons alone, into one final structure, and is the coefficient over √(3kT/m), with the density-of-states mass. It leaves out capture through excited or hydrogen-like states, other vibrations, Auger capture and light, so a real one can be far larger. The carrier is taken to be in its band, though many oxides trap holes by themselves. A host's atom between the sites, with an empty site beside it, has sometimes just swung aside by about 1 Å, with its bonds whole. A small v is a vacancy.", "notes_with_values_in_HSE06_unless_they_name_another_method": ["Some of these results are doubtful; see the notes after them."], "band_gap_eV": {"HSE06": 7.82, "DD-r²SCAN": 10.58, "HISS": 8.97, "r²SCAN": 6.61}, "level_above_valence_band_eV": {"HSE06": 2.72, "DD-r²SCAN": 4.27, "HISS": 3.42, "r²SCAN": 1.72}, "distance_between_the_minima_u½Å": {"HSE06": 9.27, "DD-r²SCAN": 10.23, "HISS": 9.9, "r²SCAN": 9.05}, "longest_move_of_an_atom_Å": {"HSE06": 0.7, "DD-r²SCAN": 0.71, "HISS": 0.71, "r²SCAN": 0.7}, "part_of_each_relaxation_energy_from_ions_beyond_the_cell_eV": 0.33, "states": [{"charge": 2, "net_spin_μB": 0, "structure_in_HSE06": "One F lies on a 2-fold site of O, with 1 Si at 1.58 Å. One P lies between the sites, with 4 O at 1.50 to 1.68 Å. A 4-fold site of Si is empty, 1.68 Å from the F and 1.46 Å from the P. Those two atoms are 3.13 Å apart.", "relaxation_energy_eV": {"HSE06": 3.2, "DD-r²SCAN": 3.63, "HISS": 3.56, "r²SCAN": 2.75}, "phonon_energy_meV": {"HSE06": 39, "DD-r²SCAN": 42, "HISS": 41, "r²SCAN": 38}, "Huang_Rhys_factor": {"HSE06": 76.0, "DD-r²SCAN": 82.0, "HISS": 82.0, "r²SCAN": 66.0}}, {"charge": 1, "net_spin_μB": 1, "structure_in_HSE06": "One F lies 0.30 Å from a 2-fold site of O, with 1 Si at 1.58 Å. One P lies 0.99 Å from a 4-fold site of Si, with 3 O at 1.53 to 1.55 Å. Those two atoms are 2.87 Å apart.", "relaxation_is_a_rough_one_from_an_extended_curve_in": "HSE06, DD-r²SCAN, HISS and r²SCAN", "relaxation_energy_eV": {"HSE06": 4.42, "DD-r²SCAN": 5.25, "HISS": 5.07, "r²SCAN": 4.29}, "phonon_energy_meV": {"HSE06": 19, "DD-r²SCAN": 18, "HISS": 18, "r²SCAN": 19}, "Huang_Rhys_factor": {"HSE06": 220.0, "DD-r²SCAN": 280.0, "HISS": 260.0, "r²SCAN": 210.0}}], "electron_capture": {"reaction": "F_O–P_Si(+2) + e⁻ → F_O–P_Si(+1)", "centre": "attractive", "energy_released_eV": {"HSE06": 5.1, "DD-r²SCAN": 6.31, "HISS": 5.55, "r²SCAN": 4.89}, "barrier_rests_on_an_extended_curve_in": "HSE06, DD-r²SCAN, HISS and r²SCAN", "barrier_on_the_curves_eV": {"HSE06": 0.07, "DD-r²SCAN": "0.1 to 0.3, by where the extension begins", "HISS": 0.03, "r²SCAN": 0.05}, "Marcus's_barrier_eV": {"HSE06": 0.11, "DD-r²SCAN": 0.2, "HISS": 0.09, "r²SCAN": 0.13}, "absorbed_light_that_frees_the_carrier_eV": {"DD-r²SCAN": 9.94}, "doubts_on_the_cross_section": "The coupling along the line is very weak, as it is where symmetry forbids it, so other vibrations, or a band just past the edge, may carry the capture.", "direct_multiphonon_cross_section_at_300_K_cm²": {"HSE06": 1.1e-14, "HISS": 3e-14, "r²SCAN": 1.5e-14}, "its_range_among_the_hybrids_in_decades": 0.4, "in_HSE06": {"coupling_eV_per_u½Å": 0.0036, "coupling_taken_at": "F_O–P_Si(+1)", "Sommerfeld_factor_at_300_K": 51.0, "coefficient_at_300_K_cm³_per_s": 1.9e-07, "cross_section_cm²": {"150 K": 1.7e-14, "450 K": 9.4e-15}, "its_activation_energy_near_300_K_eV": -0.01}}, "hole_capture": {"reaction": "F_O–P_Si(+1) + h⁺ → F_O–P_Si(+2)", "centre": "repulsive", "energy_released_eV": {"HSE06": 2.72, "DD-r²SCAN": 4.27, "HISS": 3.42, "r²SCAN": 1.72}, "barrier_on_the_curves_eV": {"HSE06": 0.05, "HISS": 0.0}, "Marcus's_barrier_eV": {"HSE06": 0.08, "DD-r²SCAN": 0.0, "HISS": 0.05, "r²SCAN": 0.23}, "emitted_light_eV": {"DD-r²SCAN": 0.64}, "doubts_on_the_cross_section": "The coupling along the line is very weak, as it is where symmetry forbids it, so other vibrations, or a band just past the edge, may carry the capture. In HSE06 and DD-r²SCAN the curves cross close to the minimum at which the coupling was taken, where a coupling that is linear in the move vanishes, so the cross-section may be off tenfold or more, mostly by being too small. A point charge overstates the repulsion of so heavy or weakly screened a carrier.", "direct_multiphonon_cross_section_at_300_K_cm²": {"HSE06": "under 1e-24", "DD-r²SCAN": "under 1e-24", "r²SCAN": "under 1e-24"}, "in_HSE06": {"coupling_eV_per_u½Å": 0.0033, "coupling_taken_at": "F_O–P_Si(+1)", "Sommerfeld_factor_at_300_K": 4.2e-10}}, "agreement_between_methods": {"the_level_lies": {"in the gap's lower half": "HSE06, DD-r²SCAN, HISS and r²SCAN"}, "the_lower_barrier_on_the_curves_is": {"neither, within 0.05 eV or both too high": "HSE06 and HISS", "the electron's": "r²SCAN"}, "the_electron's_capture_is": {"inverted": "HSE06, DD-r²SCAN, HISS and r²SCAN"}, "the_hole's_capture_is": {"not inverted": "HSE06, HISS and r²SCAN", "inverted": "DD-r²SCAN"}, "range_of_λ_among_the_hybrids_as_percent_of_its_mean": 15}, "atoms_in_HSE06": {"orbital_that_takes_the_carrier": "By Löwdin's projections at x = 0.5 and one k-point, which can make like atoms differ, it has 50% on P1 (mostly s), 16% on O4 (mostly p), 9% on O2 (mostly p), 8% on O1 (mostly p) and 7% on O3 (mostly p), and 0% on the half of the atoms that is furthest from the defect.", "bonds_and_near_distances_that_change_most_Å_from_+2_to_+1": ["O4–P1 1.680 → 2.776", "Si2–O4 1.873 → 1.621", "O4–Si3 1.865 → 1.621", "O6–Si5 1.661 → 1.611", "O2–P1 1.498 → 1.538", "Si4–O5 1.651 → 1.616"], "columns": "atom | place at x = 0, in Å from the defect's middle | move to x = 1, in Å | moments at x = 0 and 1, in μB | Bader charges likewise", "nearest_atoms": ["F1 | -1.05 0.36 -1.16 | -0.10 0.37 -0.03 | 0.00 0.00 | -0.87 -0.87", "P1 | 1.04 -0.36 1.06 | -0.37 -0.07 -0.36 | 0.00 0.54 | 3.91 3.07", "O1 | 1.70 -0.31 -0.28 | -0.44 -0.08 -0.42 | 0.00 0.10 | -1.62 -1.59", "O2 | -0.01 -1.42 1.12 | -0.56 0.10 -0.41 | 0.00 0.11 | -1.61 -1.59", "O3 | 0.46 0.97 1.51 | -0.18 0.01 -0.28 | 0.00 0.10 | -1.61 -1.59", "Si1 | -2.50 0.18 -1.76 | -0.05 0.14 0.00 | 0.00 0.00 | 3.36 3.36", "O4 | 2.25 -0.70 2.18 | 0.39 -0.17 0.44 | 0.00 0.07 | -1.64 -1.66", "Si2 | 3.50 -2.04 1.77 | 0.06 0.01 0.19 | 0.00 0.01 | 3.32 3.35", "Si3 | 2.43 0.35 3.71 | 0.11 -0.08 0.06 | 0.00 0.01 | 3.32 3.35", "O5 | 3.91 0.16 4.18 | 0.07 0.37 0.24 | 0.00 0.00 | -1.66 -1.67", "O6 | 4.19 -2.60 3.08 | 0.27 -0.07 0.04 | 0.00 0.00 | -1.66 -1.67", "Si4 | 4.93 -0.12 5.46 | 0.06 0.12 0.12 | 0.00 0.00 | 3.35 3.35", "Si5 | 4.82 -3.99 3.71 | 0.13 -0.07 0.03 | 0.00 0.00 | 3.35 3.35"]}, "curves_in_HSE06": {"columns": "x | Q in u½Å | the cell's energy in eV above its own minimum, of F_O–P_Si(+2) | of F_O–P_Si(+1). Brackets mark a point that the curve leaves out, as one charge's electrons are changing their state there or before it, and a dash one that wasn't obtained.", "points": ["-0.31 | -2.88 | 2.672 | (6.486)", "-0.25 | -2.30 | 1.453 | (5.292)", "-0.18 | -1.64 | 0.624 | (4.472)", "-0.13 | -1.23 | 0.313 | (4.150)", "0.00 | 0.00 | 0.000 | (3.641)", "0.17 | 1.54 | 0.264 | 2.808", "0.33 | 3.09 | 0.779 | 1.734", "0.50 | 4.63 | 1.336 | 0.922", "0.67 | 6.18 | 1.869 | 0.394", "0.83 | 7.72 | 2.371 | 0.097", "1.00 | 9.27 | 2.867 | 0.000", "1.20 | 11.12 | 3.500 | 0.145", "1.40 | 13.01 | 4.268 | 0.615", "1.60 | 14.84 | 5.219 | 1.416", "1.80 | 16.69 | (6.485) | 2.615"]}, "host_crystal": {"primitive_cell_Å": ["4.9192 0.0000 0.0000", "-2.4596 4.2602 0.0000", "0.0000 0.0000 5.4160"], "supercell_matrix": [[-2, 1, 0], [-2, -3, 0], [2, 1, 2]], "nearest_image_Å": 13, "means_over_directions_in_r²SCAN": {"optical_permittivity": 2.4, "static_permittivity": 4.5, "mean_longitudinal_optical_phonon_meV": 124}, "masses_of_one_band_and_valley_in_HSE06": {"electron": {"density_of_states": 0.49, "harmonic_mean": 0.49}, "hole": {"density_of_states": 4.2, "harmonic_mean": 3.0}}}, "notes_on_the_results": {"notes_with_values_in_HSE06_unless_they_name_another_method": ["This F_O–P_Si(+2) lies 0.93 eV above the lowest that was found at that charge, and so is metastable. The level between the two charges' lowest states is at 3.65 eV from the valence band's edge.", "In F_O–P_Si(+2), P has left its site.", "F_O–P_Si(+1) is never the lowest charge (a negative U), by at least 0.44 eV: +2 and 0 are equal at 3.21 eV from the valence band's edge.", "In the search for starts this pair at +2 lay above its separated parts at every Fermi level, so there it isn't bound, and would last only while they can't move.", "In HSE06, DD-r²SCAN, HISS and r²SCAN an atom moves by over 0.6 Å, so one straight vibration describes the change only roughly.", "A level that involves a strongly relaxed state can depend on the cell. "]}, "run_times": ["HSE06 relaxation and search for lower electronic states in our DFT code, 4 runs (144 atoms): 19 to 29 s each on one H100.", "HSE06 in our DFT code: both charges' relaxations, the points of both curves, and the searches for lower electronic states (144 atoms): 137 s on one H100.", "HSE06 relaxation of the perfect supercell, and band edges in the primitive cell, in our DFT code (144 atoms): 15 s on one H200.", "HSE06 electron–phonon couplings with the band edges in our DFT code (144 atoms): 113 s on one H100.", "DD-r²SCAN in our DFT code: both charges' relaxations, the points of both curves, and the searches for lower electronic states (144 atoms): 224 s on one H100.", "DD-r²SCAN relaxation of the perfect supercell, and band edges in the primitive cell, in our DFT code (144 atoms): 16 s on one H200.", "HISS in our DFT code: both charges' relaxations, the points of both curves, and the searches for lower electronic states (144 atoms): 193 s on one H100.", "HISS relaxation of the perfect supercell, and band edges in the primitive cell, in our DFT code (144 atoms): 24 s on one H200.", "r²SCAN in our DFT code: both charges' relaxations, the points of both curves, and the searches for lower electronic states (144 atoms): 780 s on 32 vCPUs (AMD EPYC 9755).", "r²SCAN relaxation of the perfect supercell, and band edges in the primitive cell, in our DFT code (144 atoms): 10 s on 32 vCPUs (AMD EPYC)."]}